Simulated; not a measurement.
{"film": "amorphous TiSi₂O₆", "guest": "Nb", "method": "Plane-wave PAW DFT in our DFT code, at Γ, in fixed periodic cells with one added atom of the guest. Many starts were proposed by a learned potential, and r²SCAN found every structure here, with a cutoff of 330 eV, coarse grids and a held total spin. Energies are single points at those structures, with a free spin and the program's search for lower electronic states, in r²SCAN, r²SCAN+rVV10 and PBEsol at 570 eV, and in HSE06 and DD-PBE0 at 510 eV. (The cutoffs are smooth, and the program's warnings quote their upper ends, 10% higher.) Another method may prefer another site, spin or path than r²SCAN's. DD-PBE0 is PBE0 with 1/ε∞ of exact exchange, here 0.37. A full shell with a wide gap was tested for a magnetic state only in r²SCAN. There is no spin–orbit coupling, and no thermal or zero-point term. A cell's highest filled and lowest empty Kohn–Sham levels are given where they lie at the guest, shifted for its images, which can put them outside the gap.", "cells": "The film is modelled by 5 periodic cells, with no surface, which were chosen from 8 for a low energy and a wide gap. They were quenched from the melt, with springs to keep hot anions from pairing: 3 by the learned potential NEP89, under 1 GPa, at a median of about 10 K/ps and 2 by the learned potential PET-MAD-S 1.6 at a median of about 300 K/ps. The learned potential PET-MAD-S 1.6 then annealed each briefly and kept whichever of 210 or more local disturbances lowered it, and r²SCAN+rVV10 relaxed it to zero stress. This record uses 2 of them.", "check_against_measurements": "We found no measured energy of solution or charge level to check these against. Ten ions' bonds in silica, two silicate glasses and As₂Se₃ were a mean of 3.7% from those in X-ray absorption, and mostly too long, which missed our mark of 3%. The measured ions have compensating charges nearby, which these lack, and six are in a glass of another composition.", "known_errors": "Cells scatter by a median 0.14 eV, and in 10 trials another seed's first search moved the stablest energy by a mean of 0.15 eV (each about 6% of a typical one), and at worst by 0.65 eV. In cells four times as large, 9 energies at charge +1 moved by a mean of 0.02 eV (about 1%), 16 at +2 by 0.10 eV (2%), and 10 at higher charges by 0.25 eV (5%), and at worst by 0.53 eV. About a tenth of charged sites have a potential that is centred away from the guest, and can be further off. VASP's r²SCAN, at the same structures, differed from 21 energies of solution by a mean of 0.04 eV (1.5%). A search twice as hard found a site over 0.1 eV lower for 16 of 81 charges, and ended that much higher for 3. Real films have rarer and deeper sites, and other defects, than a few small cells do, and their density may differ.", "film_alone": {"atoms_in_a_cell": {"O": 72, "Si": 24, "Ti": 12}, "density_g_per_cm3": 2.47, "r²SCAN_permittivity_at_Γ_as_a_median_of_three_cells": {"static": 5.7, "optical": 2.7}, "gap_at_Γ_eV": {"r²SCAN": 3.78, "r²SCAN+rVV10": 3.78, "PBEsol": 3.38, "HSE06": 5.08, "DD-PBE0": 7.1}}, "definitions": "An energy of solution is that of moving one atom from its own crystal (bcc Nb, relaxed in each semilocal method on a dense mesh), or from the vacuum, to the lowest site found in a cell. Any electrons go to or from the middle of that method's gap. A real contact sets another Fermi level, and each eV higher adds the charge × 1 eV, so a negative energy needn't mean that the metal dissolves. A charge is the whole cell's, and needn't be the guest's oxidation state. Its images are corrected by Kumagai and Oba's scheme. Charges from 0 to +3 were tried. A learned potential relaxed over 100 starts in a cell, in its voids and its bonds, and at each charge r²SCAN relaxed the lowest few and some others. In cell 1 r²SCAN also started from low sites found there for V, Fe and Ga. In cell 2 r²SCAN also started from low sites found there for Sb, Pt and Au. The guest replaces no atom, so a slow reaction with the film could end lower. A charge has values only if r²SCAN leaves no loose electron, hole or spin in the film in at least half of the cells, though the film's own bonds may take up or give a pair of electrons. A level under 0 or over the gap lies in a band. Two of the film's atoms count as bonded up to 0.33 Å over their covalent radii's sum, unless both are Si, Ge, B or P and they share two or more N, O or C neighbours. A bond is listed as broken or made only if their distance also changes by over 0.5 Å, and a metal's contacts with metals, Si or Ge aren't listed.", "stablest_charge_at_mid-gap": {"r²SCAN": "+3", "r²SCAN+rVV10": "+3", "PBEsol": "+3", "HSE06": "+3", "DD-PBE0": "+3"}, "its_mean_energy_of_solution_eV": {"from_its_crystal": {"r²SCAN": -1.48, "r²SCAN+rVV10": -1.54, "PBEsol": -1.06}, "from_the_free_atom": {"r²SCAN": -7.9, "r²SCAN+rVV10": -8.3, "PBEsol": -8.76, "HSE06": -7.86, "DD-PBE0": -8.15}}, "references'_moments_μB": {"the_free_atom": 5.0}, "methods_agree_on": {"the_sign_from_its_crystal": true, "the_sign_from_the_free_atom": true}, "by_charge": {"+3": {"mean_from_its_crystal_eV": {"r²SCAN": -1.48, "r²SCAN+rVV10": -1.54, "PBEsol": -1.06}, "mean_from_the_free_atom_eV": {"r²SCAN": -7.9, "r²SCAN+rVV10": -8.3, "PBEsol": -8.76, "HSE06": -7.86, "DD-PBE0": -8.15}, "r²SCAN_lowest_sites": {"cell 1": {"from_its_crystal_eV": -1.68, "charge_correction_in_that_eV": 2.15, "film's_bonds_changed": {"broken": {"Ti–O": 4}, "made": {"Ti–O": 5}}, "neighbours_Å": "O 1.89, O 1.97, O 2.00, O 2.12, O 2.13, O 2.14", "guest's_Bader_charge_e": 2.53, "cell's_moment_μB": 0, "atoms_within_3.6_Å_of_the_guest_xyz": "O 1.83 0.45 -0.15; O -1.94 -0.30 -0.05; O -0.02 -0.62 1.91; O -0.28 1.99 0.67; O 0.28 -2.05 -0.50; O -0.07 0.52 -2.07; Ti -0.35 2.35 -1.24; Ti -0.19 0.49 3.23; Ti -3.14 0.20 1.15; Ti -1.01 -2.80 -1.68; Si 3.22 0.75 -0.94; Si 0.68 3.07 1.46; O -2.12 2.41 -1.45"}, "cell 2": {"from_its_crystal_eV": -1.29, "charge_correction_in_that_eV": 1.83, "film's_bonds_changed": {"broken": {"Ti–O": 1}, "made": {"Ti–O": 3}}, "neighbours_Å": "O 1.83, O 2.02, O 2.06, O 2.13, O 2.40", "guest's_Bader_charge_e": 2.23, "cell's_moment_μB": 0, "highest_filled_level": {"over_the_film's_valence_edge_eV": 0.95, "share_on_the_guest": 0.47}, "atoms_within_3.6_Å_of_the_guest_xyz": "O -0.03 1.38 -1.20; O 0.24 -1.96 -0.47; O -1.85 -0.67 0.61; O -0.01 -0.29 2.11; O 2.16 -0.40 -0.96; Ti -1.72 -1.84 -1.03; Si 1.62 -1.92 -1.34; Si -1.57 -0.89 2.23; O 0.53 2.32 1.92; Ti 1.31 1.03 2.98; O 1.08 -1.74 -2.82; O -2.71 -0.76 -2.08"}}}}, "charges_with_no_value": {"0": "In r²SCAN an electron lies in the film, away from the guest, in most or all of the cells.", "+1": "In r²SCAN an electron lies in the film, away from the guest, in most or all of the cells.", "+2": "In r²SCAN an electron lies in the film, away from the guest, in most or all of the cells."}, "doubts": ["The cells are too small for a higher charge, which may be stabler.", "Some of these results are doubtful; see the notes after them."], "notes_on_the_results": {"doubts": ["At charge +3 in cell 1, the state in HSE06 and DD-PBE0 has opposite spins on different atoms, but the structure was found without spin.", "At charge +3 in cell 2, the state in HSE06 and DD-PBE0 has opposite spins on different atoms, but the structure was found without spin."]}, "run_times": ["the guest's starting places, by geometry alone, 2 runs: 8 to 10 s each on 4 vCPUs (AMD EPYC 9755).", "relaxations with a learned potential, and not DFT, 16 runs (109 atoms): 6 to 31 s each on one shared H100.", "relaxations at each charge, in r²SCAN at the searches' cutoff, in our DFT code, 2 runs (109 atoms): 142 to 182 s each on one H100.", "relaxations at each charge, in r²SCAN at the searches' cutoff, in our DFT code, 6 runs (109 atoms): 671 to 3,194 s each on 4 vCPUs (AMD EPYC 9755).", "relaxations of the film with the guest taken out, in r²SCAN at the searches' cutoff, in our DFT code, 3 runs (108 atoms): 290 to 395 s each on 4 vCPUs (AMD EPYC 9755).", "single points in r²SCAN, with the search for lower states, in our DFT code, 3 runs (108 atoms): 216 to 300 s each on 8 vCPUs (AMD EPYC 9755).", "single points in r²SCAN, then r²SCAN+rVV10, then PBEsol, with the search for lower states, in our DFT code, 6 runs (108 to 109 atoms): 96 to 793 s each on 8 vCPUs (AMD EPYC, AMD EPYC 9755).", "single points in HSE06, then DD-PBE0, with the search for lower states, in our DFT code, 2 runs (108 atoms): 19 to 23 s each on one H200.", "single points in HSE06, then DD-PBE0, with the search for lower states, in our DFT code, 4 runs (109 atoms): 60 to 95 s each on one H100.", "the free atom in r²SCAN, in our DFT code (1 atoms): 62 s on 8 vCPUs (AMD EPYC).", "the free atom in r²SCAN+rVV10, in our DFT code (1 atoms): 88 s on 8 vCPUs (AMD EPYC).", "the free atom in PBEsol, in our DFT code (1 atoms): 135 s on 8 vCPUs (AMD EPYC).", "the free atom in HSE06, in our DFT code (1 atoms): 79 s on 8 vCPUs (AMD EPYC).", "the free atom in DD-PBE0, in our DFT code (1 atoms): 180 s on 8 vCPUs (AMD EPYC 9755).", "the guest's own crystal, relaxed in r²SCAN, in our DFT code (1 atoms): 11 s on 8 vCPUs (AMD EPYC).", "the guest's own crystal, relaxed in r²SCAN+rVV10, in our DFT code (1 atoms): 13 s on 8 vCPUs (AMD EPYC).", "the guest's own crystal, relaxed in PBEsol, in our DFT code (1 atoms): 10 s on 8 vCPUs (AMD EPYC)."]}